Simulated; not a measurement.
{"formula": "MnAg2Au", "space_group": "I-4m2", "property": "orbital make-up of the electronic states", "method": {"name": "r²SCAN, with Löwdin's projections of the states", "program": "our DFT code", "known_error": "In our tests on 61 crystals, our DFT code and VASP agreed within 0.05 eV on a centre and 1 point on a share nine times in ten, but another choice of orbitals often changes a share by 10 to 60% of itself, and typically moves a centre by 0.1 eV, or by 0.3 for an early metal's d and 0.7 for a metal's p."}, "notes": ["Our DFT code projects the states on free atoms' orbitals, made orthogonal by Löwdin's method, and our own script averages over energy, so counts and shares are approximate.", "A shell's centre is the mean energy of the middle 80% of its filled states, over all its element's atoms, and its marks are the means around their 10% and 90% points. Its count includes its share of the bonds, so a formally empty shell has one too.", "Energies are from the Fermi level, and states are counted down to −12 eV. A shell may have gaps between its marks, so its centre is a mean and needn't be a level. Weight in a distant band can pull a mark far out, and the centre too.", "Densities of states are of both spins, and are converged to about 5%, except beside narrow peaks and in dips. Those at the Fermi level are averaged over about 0.1 eV, so beside a steep edge they take in its tail.", "These states are calculated without spin–orbit coupling, which would split Au 5d.", "The remaining notes are on the crystal's structure and ground state.", "r²SCAN can give a metal moments that are too large, or that the real one lacks, and can choose the wrong order."], "caution": "Some of these results are doubtful; see the notes after them.", "structure": {"cell": {"a": 4.149, "c": 7.87}, "sites": [["Mn", "2a", 0, 0, 0], ["Ag", "2b", 0, 0, 0.5], ["Ag", "2c", 0, 0.5, 0.25], ["Au", "2d", 0, 0.5, 0.75]], "relaxed_in": "r²SCAN", "starting_structure": "a calculated one from the Alexandria database"}, "values": {"filled_shells": {"Mn 3d": {"electrons_per_atom": 5.4, "centre_eV": -3.69, "lower_mark_eV": -5.6, "upper_mark_eV": -2.2}, "Ag 4d": {"electrons_per_atom": 9.8, "centre_eV": -5.03, "lower_mark_eV": -6.4, "upper_mark_eV": -3.4}, "Au 5d": {"electrons_per_atom": 9.7, "centre_eV": -4.78, "lower_mark_eV": -6.3, "upper_mark_eV": -3.2}}, "states_at_the_fermi_level_per_eV_per_atom": 0.33, "mean_states_per_eV_per_atom_in_ranges_from_the_fermi_level": {"−1.5 to 0 eV": 0.3, "−0.3 to 0 eV": 0.33, "0 to 0.3 eV": 0.35, "0 to 1.5 eV": 0.45}, "shares_at_the_fermi_level_percent": {"Mn 3d": 26, "Ag 4d": 6, "Au 5d": 5, "the rest": 63}, "states_at_the_fermi_level_per_eV_per_atom_of_its_element": {"Mn 3d": 0.34, "Ag 4d": 0.04, "Au 5d": 0.067}}, "ground_state": {"method": "r²SCAN", "program": "our DFT code", "energy_above_hull_meV_per_atom": 77, "magnetic_order": "antiferromagnetic"}, "notes_on_the_results": {"notes": ["Within 1.5 eV of the Fermi level the density of states, per eV and atom and averaged over about 0.1 eV, is highest (0.80) at the upper end of that range. Within 1.5 eV of the Fermi level it is lowest (0.25) at −1.40 eV.", "The rest of the states lies in shells that aren't named, such as most elements' outer s, or in no orbital, as between the atoms. At the Fermi level it is so large that the named shells are a poor description. Most metals' empty p shells aren't projected on, so their neighbours' counts and shares take in part of that weight.", "The remaining notes are on the crystal's structure and ground state.", "In its magnetic order, a distortion strains the crystal by up to 0.4%, which is averaged out in the structure that is given."]}, "run_times": {"this_property": ["Our DFT code, r²SCAN single point with density of states (8 atoms, 10×10×10 k-mesh, 18×18×18 k-mesh for the density of states, spin-polarised): 4.8 min on 16 vCPUs (Intel Xeon)."]}}